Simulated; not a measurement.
{"material": "amorphous SiO₂/largely crystalline HfO₂ with an oxide layer of 75% Ac and 25% Ga", "family": "dipole layers between amorphous silica and largely crystalline hafnia", "design": {"dopant": "Ac", "codopant": "Ga", "share": 25}, "added_cations_1e14_per_cm2": {"Ac": 5.44, "Ga": 1.81}, "method": "Learned potentials made this structure. NEP89 quenched the two films, and PET-MAD relaxed them, and then, with every mass set to 25 u, melted the middle of the stack at 5000 K, held it at 3200 K for 4.5 ps, cooled it to 1400 K in 9 ps and then to 100 K, and relaxed it. r²SCAN at 500 eV (PAW, Γ point, dipole correction) then relaxed it for up to 12 steps, towards 0.12 eV/Å. Atoms tagged 0 stayed where the potentials put them, and those tagged 2 moved as one body. The undoped stacks' and crystalline oxides' values were calculated beforehand in the DFT code, with the same PAW files. A threshold shift is the vacuum step of a blank, which is the same stack with a layer of HfO₂, less this stack's.", "check_against_measurements": "This method missed its check: for six elements, differences between mean shifts were 0.32 V off, where 0.25 was allowed and predicting no change gives 0.44. That supports a large change's direction, and not its size. The other quantities are unchecked. No measured shift was compared for Ac. No measured shift was compared for Ga.", "limits": "There is no silicon channel, gate metal or fixed charge, and the layer was put at the interface by hand. The potentials have no explicit long-range electrostatics. PET-MAD's energies favour large dipoles more than r²SCAN's do, so it probably exaggerates differences between layers. The slab's free faces can set its gap. The melt's height is fixed by an assumed volume for each oxide, which the added thickness mostly repeats.", "note": "This is one small glass. Its step scatters from glass to glass by 0.6 to 1.2 V, depending on the layer, so only the mean of many is a prediction. A state's shares are as the DFT code divides it among the atoms, and another division would give other shares.", "zero_of_the_shifts": "The blank only adds HfO₂ to HfO₂, which should shift nothing, yet its vacuum step lies 0.26 ± 0.05 V from that of the stack with no layer, for an unknown cause. So the zero of these shifts is unsure by about that much, and those from the blank were mostly more negative than the measured ones.", "threshold_shift_of_all_cells_V": {"mean": -0.491, "standard_error": 0.072, "cells": 126, "mean_from_the_stack_with_no_layer": -0.238}, "r2SCAN": {"vacuum_step_hafnia_less_silica_eV": -0.853, "slab_gap_eV": 4.091, "highest_filled_state_shares": {"O": 0.92, "Si": 0.0, "Hf": 0.02, "Ac": 0.05, "Ga": 0.01}, "lowest_empty_state_shares": {"O": 0.49, "Si": 0.0, "Hf": 0.38, "Ac": 0.03, "Ga": 0.1}, "threshold_shift_V": -0.423, "largest_force_left_eV_per_angstrom": 0.095, "dopants": {"Ac": {"effective_coordination_number": 5.9, "oxygen_bond_angstrom": 2.529, "share_of_its_oxygens_on_Si": 0.25, "share_of_its_oxygens_on_Hf": 0.71}, "Ga": {"effective_coordination_number": 3.68, "oxygen_bond_angstrom": 1.853, "share_of_its_oxygens_on_Si": 0.38, "share_of_its_oxygens_on_Hf": 0.5}}, "Si_O_Si_bridges": 42, "oxygens_on_one_Si": 12, "O_O_bonds": 0}, "structure_from_the_learned_potentials": {"cell_angstrom": [10.5, 10.5, 30.0], "elements": "O O O O O O Si O Si Si Si O O O O O Si Si Si O O O O O O Si Si Si O O O Si O O O O Si O O O O Si O O O O Si Si O O Si Si O O Si O O O O O Si Si Si Si O O O Si O O O Si O O Hf O O Hf Hf Hf O O O Hf O O O O Hf O O O Hf O O Hf O O O O Hf O Hf O O Hf O O O O O O Hf Hf Hf O Hf Hf O O O Hf Hf O Hf O O O Hf O Hf O O O O O O O O Hf Hf O O Hf O O Ac O O Ac Ga Ga O Ac O O O Ac Ac O O Ac O O", "tags": "01000110010010111010110110011101111010000110111101110000110000011010101022221112112112212212212122211122122221112211111112221112121121212122221111111111111111111111", "positions_angstrom": [[2.609, 7.785, 8.501], [9.722, 7.18, 14.001], [5.663, 5.964, 8.718], [4.306, 8.141, 6.553], [8.296, 1.01, 6.39], [6.97, 9.673, 10.247], [8.76, 2.197, 11.176], [8.242, 5.737, 7.713], [5.286, 4.387, 8.652], [9.812, 0.124, 15.401], [10.488, 8.053, 6.667], [6.395, 3.799, 7.643], [2.65, 0.52, 17.691], [2.153, 3.563, 5.933], [7.249, 2.023, 10.626], [1.099, 9.738, 9.821], [1.501, 4.326, 12.313], [8.825, 5.439, 6.227], [1.283, 8.194, 9.341], [3.838, 4.085, 7.99], [5.309, 3.718, 10.123], [2.456, 3.174, 12.873], [0.274, 1.742, 6.223], [4.947, 1.005, 10.431], [6.389, 7.674, 11.94], [6.728, 1.001, 6.72], [0.624, 3.317, 6.467], [5.174, 7.252, 12.887], [7.832, 7.102, 9.937], [9.64, 0.825, 10.992], [6.477, 1.127, 8.348], [5.874, 0.105, 9.459], [2.115, 5.816, 12.737], [4.694, 8.477, 13.863], [5.381, 2.478, 12.499], [6.797, 8.0, 7.737], [0.567, 3.357, 9.617], [1.538, 8.068, 6.149], [9.853, 0.628, 8.418], [2.889, 5.972, 6.478], [6.051, 10.086, 6.296], [2.404, 7.258, 12.042], [1.203, 1.866, 9.78], [4.785, 4.361, 5.573], [3.509, 0.338, 13.694], [1.351, 4.32, 10.673], [3.287, 9.296, 14.07], [0.212, 0.58, 9.776], [9.567, 6.902, 5.929], [9.528, 3.322, 10.232], [8.873, 8.525, 13.666], [7.478, 8.322, 10.979], [9.976, 4.324, 5.897], [4.895, 9.647, 8.618], [7.15, 6.618, 8.53], [6.222, 2.207, 5.736], [5.67, 5.939, 13.67], [1.432, 7.412, 10.763], [7.487, 4.775, 5.464], [0.604, 3.731, 8.022], [3.409, 4.463, 6.456], [5.507, 8.925, 7.299], [6.265, 3.812, 6.022], [5.688, 2.364, 10.928], [3.98, 7.166, 11.75], [0.049, 7.833, 8.319], [8.479, 2.715, 12.67], [2.859, 7.511, 6.918], [7.508, 8.447, 14.575], [9.984, 9.557, 6.318], [9.415, 10.067, 13.905], [9.77, 0.587, 6.811], [8.866, 3.681, 22.522], [1.873, 8.932, 22.529], [7.116, 10.346, 23.007], [3.616, 1.286, 24.536], [0.184, 4.67, 20.697], [1.648, 8.952, 20.312], [2.06, 3.806, 20.385], [5.368, 2.433, 24.11], [6.2, 0.038, 16.386], [8.763, 4.591, 18.648], [3.622, 8.977, 24.487], [1.198, 9.318, 17.145], [0.823, 7.24, 17.254], [1.869, 6.21, 22.719], [7.119, 6.536, 24.531], [0.018, 10.104, 20.991], [7.118, 5.095, 23.006], [1.869, 3.682, 22.525], [5.877, 7.531, 19.781], [5.371, 3.679, 22.523], [3.617, 10.345, 23.01], [7.039, 4.942, 20.882], [8.868, 8.93, 22.525], [5.462, 9.322, 20.37], [0.12, 6.536, 24.534], [5.367, 0.958, 22.722], [7.118, 1.287, 24.532], [0.87, 0.178, 15.694], [7.318, 8.567, 16.609], [3.811, 2.592, 19.851], [8.867, 2.433, 24.107], [3.619, 3.728, 24.481], [3.451, 10.121, 20.762], [1.87, 7.681, 24.111], [1.868, 0.96, 22.721], [0.118, 1.288, 24.534], [3.62, 6.534, 24.532], [6.831, 2.679, 16.917], [7.756, 9.602, 18.454], [1.815, 4.782, 18.666], [0.118, 10.347, 23.01], [3.618, 5.095, 23.005], [8.949, 9.106, 20.044], [0.191, 9.394, 18.834], [5.449, 3.708, 20.351], [4.344, 9.872, 17.085], [7.226, 10.072, 20.894], [1.318, 7.095, 19.999], [4.758, 2.7, 14.993], [5.369, 7.682, 24.107], [1.868, 2.433, 24.109], [0.117, 8.978, 24.485], [6.989, 1.129, 18.175], [8.923, 1.788, 18.194], [8.999, 7.162, 19.649], [8.868, 0.957, 22.719], [0.09, 5.831, 18.73], [5.366, 8.93, 22.522], [8.866, 3.343, 16.789], [2.948, 9.097, 15.68], [5.369, 6.207, 22.717], [1.286, 1.992, 19.969], [7.116, 8.979, 24.482], [3.718, 4.962, 20.855], [7.118, 3.73, 24.483], [10.407, 4.63, 16.75], [0.115, 3.729, 24.48], [0.118, 5.097, 23.007], [8.869, 7.682, 24.11], [8.869, 6.209, 22.719], [9.339, 9.408, 16.396], [7.283, 6.039, 19.148], [8.707, 8.526, 12.01], [2.867, 8.761, 18.52], [5.482, 4.821, 15.864], [0.134, 4.425, 13.164], [7.448, 6.682, 17.208], [8.406, 5.154, 13.077], [2.873, 1.111, 19.397], [3.779, 2.163, 13.546], [3.347, 5.694, 16.232], [3.596, 6.464, 18.476], [6.748, 2.246, 19.848], [5.281, 8.162, 17.091], [5.61, 4.874, 18.642], [6.89, 1.618, 14.412], [1.183, 5.933, 15.246], [5.188, 0.112, 18.826], [7.9, 4.114, 15.094], [9.309, 2.595, 20.381], [9.096, 1.587, 15.551], [2.174, 8.421, 13.193]]}, "structure_after_r2SCAN": {"cell_angstrom": [10.5, 10.5, 30.0], "elements": "O O O O O O Si O Si Si Si O O O O O Si Si Si O O O O O O Si Si Si O O O Si O O O O Si O O O O Si O O O O Si Si O O Si Si O O Si O O O O O Si Si Si Si O O O Si O O O Si O O Hf O O Hf Hf Hf O O O Hf O O O O Hf O O O Hf O O Hf O O O O Hf O Hf O O Hf O O O O O O Hf Hf Hf O Hf Hf O O O Hf Hf O Hf O O O Hf O Hf O O O O O O O O Hf Hf O O Hf O O Ac O O Ac Ga Ga O Ac O O O Ac Ac O O Ac O O", "tags": "01000110010010111010110110011101111010000110111101110000110000011010101022221112112112212212212122211122122221112211111112221112121121212122221111111111111111111111", "positions_angstrom": [[2.609, 7.785, 8.501], [9.761, 7.382, 13.953], [5.663, 5.964, 8.718], [4.306, 8.141, 6.553], [8.296, 1.01, 6.39], [7.029, 9.717, 10.167], [8.756, 2.258, 11.14], [8.242, 5.737, 7.713], [5.286, 4.387, 8.652], [9.874, 0.345, 15.264], [10.488, 8.053, 6.667], [6.395, 3.799, 7.643], [2.673, 0.768, 17.545], [2.153, 3.563, 5.933], [7.238, 2.019, 10.62], [1.088, 9.743, 9.816], [1.51, 4.353, 12.282], [8.825, 5.439, 6.227], [1.28, 8.199, 9.344], [3.838, 4.085, 7.99], [5.318, 3.721, 10.114], [2.406, 3.142, 12.798], [0.274, 1.742, 6.223], [4.942, 1.006, 10.416], [6.397, 7.855, 11.913], [6.728, 1.001, 6.72], [0.624, 3.317, 6.467], [5.199, 7.306, 12.813], [7.825, 7.107, 9.937], [9.635, 0.877, 10.984], [6.477, 1.127, 8.348], [5.872, 0.114, 9.451], [2.233, 5.802, 12.665], [4.68, 8.457, 13.844], [5.336, 2.499, 12.474], [6.797, 8.0, 7.737], [0.571, 3.361, 9.61], [1.538, 8.068, 6.149], [9.853, 0.628, 8.418], [2.889, 5.972, 6.478], [6.051, 10.086, 6.296], [2.449, 7.261, 11.992], [1.21, 1.871, 9.763], [4.785, 4.361, 5.573], [3.542, 0.335, 13.597], [1.347, 4.344, 10.638], [3.296, 9.313, 14.021], [0.208, 0.595, 9.785], [9.567, 6.902, 5.929], [9.512, 3.338, 10.145], [8.918, 8.716, 13.592], [7.516, 8.385, 10.934], [9.976, 4.324, 5.897], [4.895, 9.647, 8.618], [7.15, 6.618, 8.53], [6.222, 2.207, 5.736], [5.746, 5.976, 13.521], [1.425, 7.403, 10.75], [7.487, 4.775, 5.464], [0.604, 3.731, 8.022], [3.409, 4.463, 6.456], [5.507, 8.925, 7.299], [6.265, 3.812, 6.022], [5.681, 2.364, 10.925], [4.018, 7.23, 11.658], [0.049, 7.833, 8.319], [8.484, 2.86, 12.594], [2.859, 7.511, 6.918], [7.532, 8.682, 14.466], [9.984, 9.557, 6.318], [9.453, 10.266, 13.778], [9.77, 0.587, 6.811], [8.876, 3.921, 22.413], [1.883, 9.172, 22.42], [7.126, 10.586, 22.898], [3.626, 1.526, 24.427], [0.2, 4.909, 20.616], [1.659, 9.192, 20.198], [2.068, 4.038, 20.276], [5.378, 2.673, 24.001], [6.23, 0.232, 16.284], [8.749, 4.809, 18.549], [3.631, 9.217, 24.378], [1.201, 9.523, 17.037], [0.842, 7.454, 17.175], [1.879, 6.45, 22.61], [7.129, 6.776, 24.422], [0.021, 10.332, 20.892], [7.128, 5.336, 22.897], [1.878, 3.922, 22.416], [5.904, 7.77, 19.699], [5.381, 3.919, 22.414], [3.627, 10.585, 22.902], [7.054, 5.177, 20.781], [8.878, 9.17, 22.416], [5.481, 9.563, 20.26], [0.129, 6.776, 24.425], [5.376, 1.198, 22.613], [7.128, 1.527, 24.423], [0.939, 0.346, 15.53], [7.339, 8.792, 16.51], [3.831, 2.833, 19.738], [8.877, 2.673, 23.998], [3.629, 3.968, 24.372], [3.47, 10.371, 20.666], [1.88, 7.921, 24.002], [1.878, 1.2, 22.612], [0.127, 1.528, 24.425], [3.63, 6.774, 24.423], [6.849, 2.851, 16.79], [7.771, 9.799, 18.351], [1.818, 5.014, 18.576], [0.128, 10.587, 22.901], [3.628, 5.336, 22.896], [8.97, 9.33, 19.932], [0.196, 9.606, 18.73], [5.461, 3.959, 20.227], [4.356, 10.091, 16.97], [7.238, 10.319, 20.782], [1.348, 7.343, 19.913], [4.691, 2.726, 14.971], [5.379, 7.922, 23.998], [1.878, 2.673, 24.0], [0.127, 9.218, 24.376], [7.002, 1.337, 18.068], [8.924, 1.977, 18.086], [9.014, 7.389, 19.556], [8.878, 1.197, 22.61], [0.092, 6.047, 18.61], [5.376, 9.17, 22.414], [8.899, 3.546, 16.675], [2.94, 9.184, 15.624], [5.379, 6.448, 22.608], [1.312, 2.229, 19.844], [7.125, 9.219, 24.373], [3.728, 5.194, 20.75], [7.128, 3.97, 24.374], [10.417, 4.846, 16.699], [0.125, 3.969, 24.372], [0.128, 5.337, 22.898], [8.879, 7.922, 24.001], [8.879, 6.449, 22.611], [9.364, 9.66, 16.282], [7.3, 6.28, 19.03], [8.757, 8.616, 11.93], [2.874, 9.034, 18.429], [5.476, 4.884, 15.796], [0.162, 4.56, 13.129], [7.521, 6.923, 17.112], [8.417, 5.357, 12.993], [2.888, 1.358, 19.251], [3.734, 2.18, 13.532], [3.383, 5.876, 16.146], [3.594, 6.718, 18.369], [6.738, 2.486, 19.723], [5.309, 8.394, 17.011], [5.631, 5.108, 18.525], [6.929, 1.76, 14.351], [1.228, 6.119, 15.153], [5.195, 0.334, 18.71], [7.937, 4.31, 15.018], [9.27, 2.866, 20.263], [9.195, 1.817, 15.436], [2.192, 8.408, 13.153]]}, "run_times": ["melt and quench of 2 cells with the learned potential PET-MAD, 64 runs (164 atoms): 3,773 to 7,438 s each on 4 vCPUs (AMD EPYC).", "r²SCAN relaxation, 128 runs (164 atoms): 340 to 8,489 s each on 16 vCPUs (AMD EPYC, Intel Xeon).", "HSE06 single point, 4 runs (164 atoms): 819 to 1,460 s each on 16 vCPUs (AMD EPYC)."]}